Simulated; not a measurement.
{"formula": "La2Pd5Ga4", "space_group": "Fmmm", "property": "relaxed structure and formation energy", "method": {"name": "r²SCAN", "program": "dft", "known_error": "On alloys and other crystals with few anions or none in our tests, it missed measured formation enthalpies by 0.05 eV per atom and volumes by 1.5% on average. Its competing phases and elements may have used any of our builds. Put on one zero, their energies agreed within 0.13 meV per atom in nine of ten, but about one magnetic run in fifty ended in another state."}, "notes": ["A learned potential took the relaxation's first steps, and DFT finished it. No distortion of lower symmetry was looked for, except any that an order of spins or orbitals brings, so the crystal may be unstable against one.", "The hull is built from a list of measured and predicted phases of these elements, in the same method. Most of those were relaxed by a learned potential and then loosely by DFT, which in a few left the potential's cell as it was.", "In our tests the cohesive energies of 22 transition metals missed by 0.4 eV per atom on average, and a compound carries its elements' errors in proportion.", "The states at the Fermi level are averaged over about 0.1 eV.", "A label such as Pd1 counts that element's sites, in the structure's order.", "The formation energy is relative to double hcp La, fcc Pd (ferromagnetic in r²SCAN, unlike the real metal; the moments lower that metal by about 10 meV per Pd atom) and α-Ga.", "Our list of phases has no other structure of this formula, so none was compared."], "structure": {"cell": {"a": 5.704, "b": 9.757, "c": 15.333}, "sites": [["La", "8i", 0, 0, 0.3644], ["Pd", "4a", 0, 0, 0], ["Pd", "8e", 0.25, 0.25, 0], ["Pd", "8f", 0.25, 0.25, 0.25], ["Ga", "16m", 0, 0.1572, 0.1283]], "relaxed_in": "r²SCAN", "before_relaxation": {"source": "a calculated one from the Alexandria database", "space_group": "Fmmm", "cell": {"a": 5.724, "b": 9.704, "c": 15.661}, "sites": [["La", "8i", 0, 0, 0.3659], ["Pd", "4a", 0, 0, 0], ["Pd", "8e", 0.25, 0.25, 0], ["Pd", "8f", 0.25, 0.25, 0.25], ["Ga", "16m", 0, 0.1572, 0.1286]]}}, "values": {"formation_energy_eV_per_atom": -0.806, "energy_above_hull_meV_per_atom": 51, "cohesive_energy_eV_per_atom": 4.42, "band_gap_eV": 0.0, "states_at_fermi_level_per_eV_per_atom": 0.59, "unenhanced_sommerfeld_coefficient_mJ_per_K2_per_mol_of_atoms": 1.38, "density_g_per_cm3": 8.47, "volume_Å3_per_atom": 19.4, "magnetic_order": "none", "dimensions_of_bonding": 3, "is_polar": false, "nearest_neighbours_Å": {"Pd–Ga": 2.49, "La–Ga": 3.24}, "neighbours": {"La": "8 Ga (4 at 3.24, 2 at 3.35 and 2 at 3.93 Å), 10 Pd (4 at 3.33, 4 at 3.51 and 2 at 3.53 Å) and 1 La at 4.16 Å", "Pd1": "4 Ga at 2.49 Å, 4 Pd at 2.83 Å and 4 La at 3.53 Å [icosahedron]", "Pd2": "4 Ga at 2.59 Å, 4 Pd (2 at 2.83 and 2 at 2.85 Å) and 4 La at 3.51 Å", "Pd3": "4 Ga at 2.52 Å, 2 Pd at 2.85 Å and 4 La at 3.33 Å", "Ga": "5 Pd (1 at 2.49, 2 at 2.52 and 2 at 2.59 Å), 3 Ga (1 at 3.07 and 2 at 3.38 Å) and 4 La (2 at 3.24, 1 at 3.35 and 1 at 3.93 Å)"}, "lowest_mixture_of_other_formulas": [{"formula": "LaPd2Ga2", "space_group": "P4/nmm", "share_of_atoms": 0.568, "formation_energy_eV_per_atom": -0.87, "structure_is_from": "the Materials Project"}, {"formula": "LaPd6Ga4", "space_group": "P-6m2", "share_of_atoms": 0.25, "formation_energy_eV_per_atom": -0.795, "structure_is_from": "Alexandria"}, {"formula": "LaPd2Ga", "space_group": "Pnma", "share_of_atoms": 0.182, "formation_energy_eV_per_atom": -0.898, "structure_is_from": "the Materials Project"}], "energy_above_that_mixture_meV_per_atom": 51}, "notes_on_the_results": {"notes": ["No lower state came from starting with parallel or opposed spins."]}, "run_times": {"relaxation_and_ground_state": ["The learned potential PET-MAD, first guess at the structure, which DFT may not use (11 atoms): 16 s on 4 vCPUs (AMD EPYC).", "r²SCAN single point, 9 runs (11 atoms): from 13 s (192 k-points, light settings) to 35 s (189 k-points, spin-polarised, light settings) on 4 vCPUs (AMD EPYC), summing to 3.2 min.", "r²SCAN single point, 4 runs (22 atoms, 96 k-points, spin-polarised, light settings): 17 to 23 s each on 16 vCPUs (AMD EPYC), summing to 82 s.", "r²SCAN relaxation (11 atoms, 192 k-points, 6 steps): 12 s on 16 vCPUs (AMD EPYC).", "r²SCAN single point with band energies (11 atoms, 245 k-points, bands at 198 k-points): 14 s on 16 vCPUs (AMD EPYC).", "Together these used 43 vCPU-minutes."]}}